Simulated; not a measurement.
{"material": "P4/nmm InBi(001) on P-6m2 TaN(11-20)", "family": "joints between two conductors", "design": {"substrate": "TaN P-6m2", "film": "InBi", "fit": 1}, "method": "One abrupt interface between two stoichiometric slabs in vacuum, at 0 K, with the film strained to the substrate. Indices are on the axes of each space group's standard setting. Each crystal was relaxed beforehand in r²SCAN+rVV10 in VASP. The learned potential PET-MAD ranked its faces and endings, and with D3 chose the arrangement, and but for magnetic metals and some other magnets set the film's thinning and inner displacements and each slab's far face, which DFT holds as they are. r²SCAN+rVV10 in our DFT code (PAW, 480 eV, dipole correction) relaxed up to 6 Å on each side of the interface, and the same atoms of each slab alone, for up to three pairs of endings. The values are those of the pair with the highest work of separation less the cost of its two cuts, which is the potential's less what the bare slabs gain in DFT.", "check_against_measurements": {"summary": "The works were compared with published values for 30 pairs. The 6 pairs of solid elements, whose values rest on estimated surface energies, were 0.27 J/m² off (root mean square), but the 24 of a metal on a carbide, nitride or boride, mostly measured as liquid drops and then raised by 28% (the median by which the solid metals' calculated surface energies exceed their liquids' measured surface tensions), were 1.3 J/m² too high on average, and their differences hardly beat predicting none (1.15 against 1.26 J/m²). The work functions of 41 faces, nearly all of elements, were 0.31 eV off, and 0.11 eV too low on average. Works between other compounds, and the distance, are unchecked. About a fifth of the library was added after this comparison: most of its magnets, ordered alloys and semimetals, every crystal of over 24 atoms, and those with Pr, Nd or a noble gas.", "properties": {"work of separation": {"bar": "missed, with an error in a change of 1.18 J/m², against a bar of 0.45 and 1.44 for predicting no change", "least_change_taken_as_resolved": "1.45 J/m²"}, "contact potential": {"bar": "missed, with an error in a change of 0.41 eV, against a bar of 0.30 and 0.82 for predicting no change", "least_change_taken_as_resolved": "0.45 eV"}}}, "warnings": ["Nothing tests how far the two crystals would react in time, or whether this interface could be grown. Other faces, endings or oxygen contents can give very different values."], "caution": "Some of these results are doubtful; see the notes after them.", "substrate": {"formula": "TaN", "space_group": "P-6m2", "lattice_lengths_A": [2.931, 2.931, 2.881], "face": "(11-20)", "cells_in_the_ending": 1, "outer_planes_before_relaxing": "TaN, TaN at 1.5 Å, TaN at 2.9 Å", "on_the_relaxed_bare_face": "each element's outermost atom lies at a depth of 0.0 Å for Ta and 0.1 Å for N", "bare_work_function_eV": 4.72}, "film": {"formula": "InBi", "space_group": "P4/nmm", "lattice_lengths_A": [4.867, 4.867, 5.165], "face": "(001)", "cells_in_the_ending": 1, "outer_planes_before_relaxing": "Bi, In₂ at 1.9 Å", "on_the_relaxed_bare_face": "each element's outermost atom lies at a depth of 0.0 Å for Bi and 1.8 Å for In", "note": "The lattice lengths are the unstrained crystal's, and the bare levels the strained film's.", "bare_work_function_eV": 4.48}, "fit": "3 cells of InBi(001) on 5 of TaN(11-20), with [100] along [1-100], in 73.1 Å² and 116 atoms; the film is strained by +4.3% and −1.4% in the plane and −3.3% along its normal", "values": {"work_of_separation_J_per_m2": 1.95, "shortest_distance_across_A": 2.44, "contact_potential_eV": -0.24}, "standard_errors": {}, "definitions": {"work_of_separation_J_per_m2": "The energy to part the interface into two relaxed slabs, with the film still strained.", "shortest_distance_across_A": "The shortest distance between an atom of the substrate and one of the film.", "contact_potential_eV": "The film's work function less the substrate's, on the bare faces that join."}, "search": ["the learned potential PET-MAD, with D3's dispersion, relaxed 32 placings, and has a work of separation of 1.98 J/m² for this one", "TaN ends, before relaxing and in one cell of its face, in TaN, TaN at 1.5 Å, TaN at 2.9 Å", "InBi ends, before relaxing and in one cell of its face, in Bi, In₂ at 1.9 Å"], "other_endings": [], "bonding": "shortest distance across 2.44 Å (Bi–N, the film's atom first); contacts within 1.17 times their covalent radii and 0.7 Å of both atoms' shortest: Bi–N 4.1 per nm² at 2.44–2.52 Å, Bi–Ta 8.2 per nm² at 2.87–3.06 Å, In–Ta 5.5 per nm² at 3.00–3.13 Å", "structure": {"cell_A": [[0.0, 5.076, 0.0], [-14.404, 0.0, 0.0], [0.0, 0.0, 40.32]], "symbols": "Ta N Ta N Ta N Ta N Ta N Ta N Ta N Ta N Ta N Ta N Ta N Ta N Ta N Ta N Ta N Ta N Ta N Ta N Ta N Ta N Ta N Ta N Ta N Ta N Ta N Ta N Ta N Ta N Ta N Ta N Ta N Ta N Ta N Ta N Ta N Ta N Ta N Ta N Ta N Ta N Bi In In Bi Bi In In Bi Bi In In Bi Bi In In Bi Bi In In Bi Bi In In Bi Bi In In Bi Bi In In Bi Bi In In Bi", "substrate_atoms": 80, "positions_from_the_learned_potential_A": [[-11.52, 2.41, 7.4], [-10.08, 0.94, 7.44], [-11.52, 0.01, 8.72], [-10.08, 3.38, 8.74], [-11.52, 2.54, 10.24], [-10.08, 0.84, 10.25], [-11.52, 0.0, 11.69], [-10.08, 3.39, 11.69], [-11.52, 2.54, 13.16], [-10.08, 0.85, 13.16], [-11.52, 5.07, 14.61], [-10.08, 3.38, 14.59], [-11.51, 2.54, 16.12], [-10.08, 0.82, 16.12], [-11.51, 4.97, 17.51], [-10.09, 3.45, 17.38], [-8.64, 2.41, 7.4], [-7.2, 0.94, 7.44], [-8.64, 0.01, 8.72], [-7.2, 3.38, 8.74], [-8.64, 2.54, 10.24], [-7.2, 0.84, 10.25], [-8.64, 0.0, 11.69], [-7.2, 3.39, 11.69], [-8.64, 2.54, 13.16], [-7.2, 0.86, 13.16], [-8.64, 5.08, 14.62], [-7.21, 3.39, 14.6], [-8.65, 2.54, 16.12], [-7.2, 0.83, 16.08], [-8.67, 4.96, 17.52], [-7.19, 3.49, 17.41], [-5.76, 2.41, 7.4], [-4.32, 0.94, 7.44], [-5.76, 0.01, 8.72], [-4.32, 3.38, 8.74], [-5.76, 2.54, 10.24], [-4.32, 0.84, 10.25], [-5.76, 0.0, 11.69], [-4.32, 3.39, 11.69], [-5.76, 2.54, 13.17], [-4.32, 0.86, 13.16], [-5.76, 0.0, 14.62], [-4.32, 3.39, 14.6], [-5.76, 2.56, 16.11], [-4.32, 0.84, 16.08], [-5.76, 5.03, 17.52], [-4.33, 3.49, 17.41], [-2.88, 2.41, 7.4], [-1.44, 0.94, 7.44], [-2.88, 0.01, 8.72], [-1.44, 3.38, 8.74], [-2.88, 2.54, 10.24], [-1.44, 0.84, 10.25], [-2.88, 0.0, 11.69], [-1.44, 3.39, 11.69], [-2.88, 2.54, 13.16], [-1.44, 0.85, 13.16], [-2.88, 0.0, 14.62], [-1.44, 3.38, 14.59], [-2.87, 2.55, 16.12], [-1.44, 0.83, 16.12], [-2.85, 4.96, 17.52], [-1.44, 3.46, 17.38], [-14.4, 2.41, 7.4], [-12.96, 0.94, 7.44], [-14.4, 0.01, 8.72], [-12.96, 3.38, 8.74], [-14.4, 2.54, 10.24], [-12.96, 0.84, 10.25], [-14.4, 0.0, 11.69], [-12.96, 3.39, 11.69], [-14.4, 2.54, 13.16], [-12.96, 0.85, 13.15], [-14.4, 5.07, 14.61], [-12.97, 3.38, 14.59], [-0.01, 2.54, 16.12], [-12.96, 0.82, 16.07], [-0.01, 4.97, 17.5], [-12.96, 3.48, 17.37], [-10.53, 3.13, 32.92], [-12.93, 3.13, 31.11], [-10.53, 0.6, 31.24], [-12.94, 0.59, 29.32], [-10.54, 3.13, 28.08], [-12.94, 3.13, 26.16], [-10.54, 0.59, 26.28], [-12.94, 0.59, 24.35], [-10.58, 2.42, 22.35], [-13.03, 4.17, 21.53], [-10.3, 0.33, 20.22], [-12.97, 1.77, 19.26], [-5.72, 3.13, 32.92], [-8.13, 3.13, 31.11], [-5.73, 0.6, 31.24], [-8.13, 0.59, 29.32], [-5.74, 3.13, 28.08], [-8.14, 3.13, 26.16], [-5.74, 0.59, 26.28], [-8.14, 0.59, 24.35], [-5.74, 2.81, 23.29], [-8.14, 3.87, 21.6], [-5.73, 0.43, 21.54], [-7.47, 1.77, 19.31], [-0.92, 3.13, 32.92], [-3.32, 3.13, 31.11], [-0.93, 0.6, 31.24], [-3.33, 0.59, 29.32], [-0.94, 3.13, 28.08], [-3.34, 3.13, 26.16], [-0.94, 0.59, 26.28], [-3.34, 0.59, 24.35], [-0.98, 2.34, 22.42], [-3.34, 3.85, 21.57], [-1.26, 0.39, 20.18], [-4.09, 1.8, 19.28]], "relaxed_positions_A": [[-11.52, 2.41, 7.4], [-10.08, 0.94, 7.44], [-11.52, 0.01, 8.72], [-10.08, 3.38, 8.74], [-11.52, 2.54, 10.24], [-10.08, 0.84, 10.25], [-11.52, 0.0, 11.69], [-10.08, 3.39, 11.69], [-11.52, 2.54, 13.17], [-10.08, 0.85, 13.16], [-11.52, 5.08, 14.62], [-10.08, 3.37, 14.62], [-11.51, 2.54, 16.12], [-10.08, 0.86, 16.11], [-11.52, 5.0, 17.51], [-10.09, 3.48, 17.39], [-8.64, 2.41, 7.4], [-7.2, 0.94, 7.44], [-8.64, 0.01, 8.72], [-7.2, 3.38, 8.74], [-8.64, 2.54, 10.24], [-7.2, 0.84, 10.25], [-8.64, 0.0, 11.69], [-7.2, 3.39, 11.69], [-8.64, 2.54, 13.17], [-7.2, 0.85, 13.16], [-8.64, 5.08, 14.63], [-7.2, 3.38, 14.63], [-8.65, 2.55, 16.13], [-7.2, 0.87, 16.09], [-8.66, 4.99, 17.52], [-7.2, 3.52, 17.41], [-5.76, 2.41, 7.4], [-4.32, 0.94, 7.44], [-5.76, 0.01, 8.72], [-4.32, 3.38, 8.74], [-5.76, 2.54, 10.24], [-4.32, 0.84, 10.25], [-5.76, 0.0, 11.69], [-4.32, 3.39, 11.69], [-5.76, 2.55, 13.17], [-4.32, 0.85, 13.16], [-5.76, 0.01, 14.62], [-4.32, 3.38, 14.63], [-5.76, 2.56, 16.12], [-4.32, 0.87, 16.09], [-5.76, 5.05, 17.51], [-4.32, 3.52, 17.41], [-2.88, 2.41, 7.4], [-1.44, 0.94, 7.44], [-2.88, 0.01, 8.72], [-1.44, 3.38, 8.74], [-2.88, 2.54, 10.24], [-1.44, 0.84, 10.25], [-2.88, 0.0, 11.69], [-1.44, 3.39, 11.69], [-2.88, 2.54, 13.17], [-1.44, 0.85, 13.16], [-2.88, 0.01, 14.63], [-1.44, 3.38, 14.62], [-2.87, 2.55, 16.13], [-1.44, 0.86, 16.11], [-2.86, 5.0, 17.52], [-1.43, 3.48, 17.39], [-14.4, 2.41, 7.4], [-12.96, 0.94, 7.44], [-14.4, 0.01, 8.72], [-12.96, 3.38, 8.74], [-14.4, 2.54, 10.24], [-12.96, 0.84, 10.25], [-14.4, 0.0, 11.69], [-12.96, 3.39, 11.69], [-14.4, 2.54, 13.17], [-12.96, 0.85, 13.15], [-14.4, 5.08, 14.62], [-12.96, 3.38, 14.62], [-0.01, 2.54, 16.12], [-12.96, 0.85, 16.08], [0.0, 5.0, 17.51], [-12.96, 3.51, 17.37], [-10.54, 3.19, 32.94], [-12.94, 3.19, 31.12], [-10.55, 0.65, 31.25], [-12.95, 0.65, 29.33], [-10.55, 3.18, 28.1], [-12.95, 3.18, 26.17], [-10.55, 0.65, 26.29], [-12.95, 0.65, 24.37], [-10.61, 2.54, 22.37], [-12.98, 4.3, 21.36], [-10.24, 0.59, 20.14], [-12.96, 1.86, 19.17], [-5.74, 3.19, 32.94], [-8.14, 3.19, 31.12], [-5.75, 0.65, 31.25], [-8.15, 0.65, 29.33], [-5.75, 3.18, 28.1], [-8.15, 3.18, 26.17], [-5.75, 0.65, 26.29], [-8.15, 0.65, 24.37], [-5.75, 2.96, 23.24], [-8.18, 4.01, 21.56], [-5.75, 0.53, 21.53], [-7.43, 1.83, 19.27], [-0.94, 3.19, 32.94], [-3.34, 3.19, 31.12], [-0.94, 0.65, 31.25], [-3.35, 0.65, 29.33], [-0.95, 3.18, 28.1], [-3.35, 3.18, 26.17], [-0.95, 0.65, 26.29], [-3.35, 0.65, 24.37], [-0.92, 2.51, 22.39], [-3.33, 4.01, 21.55], [-1.29, 0.62, 20.12], [-4.11, 1.85, 19.25]], "largest_force_eV_per_A": 0.029}, "notes_on_the_results": {"warnings": ["The joined cell has rearranged, moving an atom of Bi in InBi by 1.4 Å, and another search could end elsewhere.", "The calculated cell of InBi differs in shape from its measured one by over 5%, so the fit and the strains may not be the real crystal's.", "In the joined cell, through much of the slab of InBi, some distances between neighbours have changed by about 0.6 Å beyond any strain, so it may no longer have the structure that is named."]}, "run_times": ["structure search with the learned potential PET-MAD and D3 (116 atoms): 177 s on 16 vCPUs (AMD EPYC).", "r²SCAN+rVV10 relaxation of a slab in our DFT code, 3 runs (36 to 116 atoms): 42 to 349 s each on 16 vCPUs (AMD EPYC, Intel Xeon).", "r²SCAN+rVV10 single point of a slab in our DFT code, 3 runs (36 to 116 atoms): 24 to 164 s each on 16 vCPUs (AMD EPYC, Intel Xeon)."]}